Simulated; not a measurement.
{"formula": "Zr2SeS3", "space_group": "Pmn2_1", "property": "Seebeck coefficient against doping and temperature", "of": {"carriers": "holes"}, "method": {"name": "Boltzmann equation at a constant relaxation time, on r²SCAN's bands with spin–orbit coupling and without rVV10", "program": "The DFT code and BoltzTraP2 26.3.1", "known_error": "In our only tests with gaps over 1 eV in r²SCAN, on three oxides and TiCoSb, whose gaps reach 2.2 eV, it fell short of all 14 measured coefficients, typically by a third. Our checks add no k-points between the lines that a note describes, so a value can occasionally be off by several times what they show, above all where many bands cross near an edge, as in a supercell."}, "notes": ["Each mass is that of one parabolic band with as many holes and the same conductivity or Seebeck coefficient. Those are of the holes alone, and count the undoped crystal's own among them.", "The values without an axis are for grains of all orientations side by side.", "While one sign of carrier conducts, the coefficient depends on how the relaxation time changes with energy, and not on its length. The second set of values has scattering in proportion to the density of states, which in doped crystals missed measurements by more, nearly always falling short, and sometimes had the wrong sign.", "The highest power factor is sought among the dopings of 10¹⁷ to 10²¹ per cm³ that give the coefficient the carriers' own sign, and leave the Fermi level within 0.5 eV of the gap.", "Doping only moves the Fermi level in the static crystal's bands, which is crude at 10²¹ per cm³. Phonon drag and polarons are left out, and whether the crystal can be so doped or so heated isn't calculated."], "caution": "Some of these results are doubtful; see the notes after them.", "structure": {"cell": {"a": 3.703, "b": 6.414, "c": 12.077}, "sites": [["Zr", "2a", 0, 0.0809, 0], ["Zr", "2a", 0, 0.4149, 0.4979], ["Se", "2a", 0, 0.7504, 0.3647], ["S", "2a", 0, 0.0827, 0.6166], ["S", "2a", 0, 0.4153, 0.1155], ["S", "2a", 0, 0.7496, 0.8797]], "relaxed_in": "r²SCAN+rVV10", "starting_structure": "a calculated one from the Open Quantum Materials Database"}, "values": {"net_doping_per_cm3": [1e+18, 1e+19, 1e+20, 1e+21], "seebeck_coefficient_microvolt_per_K": {"300 K": [519, 329, 171, 50], "600 K": [643, 446, 256, 95], "900 K": [490, 499, 308, 130]}, "seebeck_coefficient_with_scattering_by_density_of_states_microvolt_per_K": {"300 K": [394, 206, 88, 29], "600 K": [543, 348, 177, 58], "900 K": [533, 422, 236, 83]}, "seebeck_coefficient_by_axis_microvolt_per_K": {"a": {"300 K": [486, 298, 157, 57], "600 K": [639, 442, 259, 105], "900 K": [437, 507, 318, 144]}, "b": {"300 K": [514, 326, 181, 62], "600 K": [663, 466, 278, 115], "900 K": [352, 521, 332, 150]}, "c": {"300 K": [558, 362, 176, 34], "600 K": [637, 439, 243, null], "900 K": [661, 479, 282, 98]}}, "conductivity_over_relaxation_time_1e18_per_ohm_m_s": {"300 K": [0.038, 0.38, 3.4, 31], "600 K": [0.034, 0.33, 3.3, 30], "900 K": [0.042, 0.31, 3.1, 28]}, "conductivity_over_relaxation_time_by_axis_1e18_per_ohm_m_s": {"a": {"300 K": [0.048, 0.46, 3.5, 34], "600 K": [0.036, 0.36, 3.4, 33], "900 K": [0.047, 0.34, 3.3, 33]}, "b": {"300 K": [0.024, 0.23, 2.1, 24], "600 K": [0.023, 0.23, 2.2, 25], "900 K": [0.035, 0.24, 2.4, 25]}, "c": {"300 K": [0.043, 0.44, 4.7, 34], "600 K": [0.042, 0.42, 4.2, 31], "900 K": [0.043, 0.37, 3.6, 28]}}, "undoped_seebeck_coefficient_microvolt_per_K": {"600 K": 31, "900 K": -4}, "undoped_seebeck_coefficient_with_scattering_by_density_of_states_microvolt_per_K": {"600 K": 518, "900 K": 309}, "undoped_seebeck_coefficient_by_axis_microvolt_per_K": {"a": {"600 K": -116, "900 K": -127}, "b": {"600 K": -420, "900 K": -268}, "c": {"600 K": 1035, "900 K": 727}}, "undoped_conductivity_over_relaxation_time_1e18_per_ohm_m_s": {"600 K": 0.00048, "900 K": 0.027}, "undoped_conductivity_over_relaxation_time_by_axis_1e18_per_ohm_m_s": {"a": {"600 K": 0.00058, "900 K": 0.035}, "b": {"600 K": 0.00054, "900 K": 0.031}, "c": {"600 K": 0.00032, "900 K": 0.017}}, "undoped_carriers_of_each_sign_per_cm3": {"600 K": 7600000000000000.0, "900 K": 4.6e+17}, "fermi_level_below_the_valence_band_top_eV": {"300 K": [-0.08, -0.02, 0.06, 0.23], "600 K": [-0.23, -0.11, 0.02, 0.22], "900 K": [-0.4, -0.24, -0.05, 0.2]}, "conductivity_mass_in_electron_masses": {"300 K": [0.73, 0.75, 0.82, 0.92], "600 K": [0.84, 0.84, 0.86, 0.95], "900 K": [0.9, 0.9, 0.91, 0.99]}, "seebeck_mass_in_electron_masses": {"300 K": [1.2, 1.3, 1.6, 1.7], "600 K": [1.6, 1.6, 1.7, 1.7], "900 K": [1.7, 1.7, 1.7, 1.7]}, "highest_power_factor_over_relaxation_time_1e10_W_per_m_K2_s": {"300 K": 11, "600 K": 30, "900 K": 49}, "doping_at_that_power_factor_per_cm3": {"300 K": 2e+20, "600 K": 5e+20, "900 K": 7e+20}, "seebeck_coefficient_at_that_power_factor_microvolt_per_K": {"300 K": 119, "600 K": 140, "900 K": 152}, "gap_of_these_bands_eV": 1.04}, "ground_state": {"method": "r²SCAN+rVV10", "program": "dft", "energy_above_hull_meV_per_atom": 6, "magnetic_order": "none"}, "notes_on_the_results": {"notes": ["The undoped crystal's own electrons and holes change the coefficient by 10 μV/K or more up to 10¹⁸ per cm³ at 900 K, and the second set's often at heavier doping and lower temperature too. Those values hang on the gap, and on giving electrons and holes the same relaxation time. r²SCAN usually makes a gap too narrow. HSE06 gives these bands a gap of 1.45 eV.", "The bands have a gap of 1.04 eV, against a gap of 1.11 eV without spin–orbit coupling.", "The sums count the calculated bands' states within 1.2 eV of the band edges, with BoltzTraP2's limit on the Fermi function's argument (fd._FD_XMAX) set to 60. For the second set, our script finds the mean squared velocity at each energy in bins of 0.005 meV, on up to eight randomly shifted k-meshes.", "BoltzTraP2 interpolated the bands from 543 k-points that symmetry leaves distinct, and misses further points near the edges by about 1 meV. The crystal's lattice planes lie up to 12.1 Å apart, so each k-point near a band edge was put on a line of 12 across the zone, at right angles to those planes. As a check, the sums were repeated with lines of half as many, and with a Fourier series that is smoother from one line to the next, each time with other random shifts. That changes the given tables of Seebeck coefficients and conductivities by 5% or less, with a coefficient's size taken as at least 86 μV/K and at most 500. Any that it changes by over 5%, or doesn't give, is null, as is an axis's coefficient wherever its conductivity is. So is any mass or power factor that rests on one, or itself changes by over 10%, or whose best doping isn't settled.", "The undoped values hang on the gap, and the coefficient above all on the assumption that electrons and holes have the same relaxation time. At 900 K the two sets disagree even in its sign, so the bands alone don't settle it. At 600 K they hold only for a perfect crystal, since a real one's defects can outnumber so few carriers. At 300 K so few carriers cross the gap that they aren't given.", "The remaining notes are on the crystal's structure and ground state.", "At its size, the gap in r²SCAN+rVV10 is typically 20 to 40% too narrow, by our tests, and can be under half the real one."]}, "run_times": {"this_property": ["r²SCAN single point, 2 runs (12 atoms): 10 s (30 k-points) and 23 s (150 k-points) on 4 vCPUs (AMD EPYC).", "r²SCAN single point with band energies (12 atoms, 30 k-points, bands at 66 k-points): 11 s on 16 vCPUs (AMD EPYC).", "r²SCAN single point with band energies (12 atoms, 30 k-points, bands at 14 k-points): 15 s on 4 vCPUs (AMD EPYC).", "r²SCAN+SOC single point with band energies, 3 runs (12 atoms, 30 k-points): from 26 s (bands at 36 k-points) to 88 s (bands at 145 k-points) on 16 vCPUs, summing to 2.5 min.", "r²SCAN+SOC single point with band energies (12 atoms, 30 k-points, bands at 236 k-points): 3.6 min on 16 vCPUs (Intel Xeon).", "BoltzTraP2, band interpolation and Boltzmann transport, 3 runs (12 atoms, 24 bands): from 15 s (438 irreducible k-points) to 21 s (543 irreducible k-points) on 4 vCPUs (AMD EPYC), summing to 55 s.", "Together these used 1.8 vCPU-hours."]}}